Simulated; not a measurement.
{"formula": "AgNi2VS4", "space_group": "P-42m", "property": "lattice thermal conductivity", "of": {"temperature_K": 600}, "method": {"name": "the phonons' Boltzmann equation with three-phonon, four-phonon and isotope scattering but none by electrons or spins, and wave-like tunnelling between branches, on forces from r²SCAN", "program": "The DFT code, phono3py 4.13 and FourPhonon 1.3, with our own scripts for the force constants", "known_error": "In our test on six metals, against the lattice's part in published calculations that have the electrons' scattering, three came within 15% and three were about 2 to 4 times too high, and four carbides and nitrides that we checked for their high values were 4 to 9 times too high."}, "notes": ["The crystal is taken as perfectly ordered, and any mixing of its elements on one kind of site, as in a solid solution, would usually lower the conductivity, and greatly if their masses differ widely.", "The conductivity is a mean over directions, for the perfect lattice as it is at 0 K, whether or not that survives to this temperature.", "The force constants were fitted to the forces in 68 randomly displaced supercells, without the long-range forces of Born charges, which need a gap.", "The forces are those of the antiferromagnetic state that was calculated, at 0 K. Heat that the spins carry is left out, and so is their scattering of phonons. That scattering would lower the lattice's part, above all where the spins are disordered.", "In r²SCAN the crystal has no gap, or one of under 0.1 eV. Heat that electrons carry, which is most of a good metal's, is left out, and so is their scattering of phonons. In our test, InAs, InSb and black phosphorus, whose calculated gaps are under 0.1 eV, came within 13% of their measured conductivities. Cu, TiC and θ-TaN came within 15% of the lattice's part in published calculations that have that scattering, but W was 4 times as high. Al was about 2 to 3.5 times as high as published even without it. TiN, HfN, TaC and NbC, which were checked for their high values, were 4 to 9 times as high as published lattice parts.", "The strongest bonds set the cubic forces' share, which says little of a loosely held atom.", "The carriers' medians are weighted by the heat that each mode carries, and that of the free path needn't be the product of the other two. These medians follow whichever modes still carry the heat, so more scattering can raise them.", "Branches are counted from the lowest at each wavevector.", "The phonons' mesh has 1,331 wavevectors, and a listed mode's share of the heat is that of all its equivalent wavevectors together. The modes nearest Γ also stand for the longer waves that the mesh misses, so their shares, and those of the lowest frequencies, depend on the mesh. The four-phonon rates are sampled at random, so the lifetime and share of a mode that is scattered mostly that way can be far off.", "Tunnelling between branches is in the conductivity, and is left out of the shares of the heat and of the medians.", "The heat capacity and the diffusivity too are the vibrations' alone.", "The supercells' electrons are smeared by 0.2 eV, which weakens any anomaly that comes from the Fermi surface.", "Wavevectors q are in the reciprocal axes of the conventional cell.", "The remaining notes are on the crystal's structure and ground state.", "Without a U, r²SCAN can turn an insulating sulfide or selenide with moments into a metal, as r²SCAN did GaV₄S₈ in our tests, though most such metals had no gap in HSE06 either.", "r²SCAN can give a metal moments that are too large, or that the real one lacks, and can choose the wrong order."], "caution": "Some of these results are doubtful; see the notes after them.", "values": {"conductivity_W_per_m_K": 0.83, "conductivity_by_axis_W_per_m_K": {"a": 0.91, "b": 0.91, "c": 0.66}, "isotopically_pure_conductivity_W_per_m_K": 0.83, "conductivity_in_100_nm_grains_W_per_m_K": 0.69, "conductivity_by_axis_within_one_100_nm_grain_W_per_m_K": {"a": 0.76, "b": 0.76, "c": 0.54}, "frequency_below_which_heat_is_carried_in_100_nm_grains_cm-1": {"50%": 32, "90%": 96}, "percent_of_heat_by_the_lowest_three_branches_in_100_nm_grains": 70, "lattice_thermal_diffusivity_mm2_per_s": 0.43, "isochoric_heat_capacity_MJ_per_m3_K": 1.94, "heat_carriers": {"median_free_path_nm": 15, "median_speed_km_per_s": 2.0, "median_lifetime_ps": 6.7, "percent_of_heat_capacity_that_carries_half_the_heat": 0.5}, "frequency_below_which_heat_is_carried_cm-1": {"50%": 29, "90%": 87}, "percent_of_heat_by_frequency_cm-1": {"0 to 20": 15, "20 to 40": 53, "40 to 60": 8, "60 to 80": 10, "80 to 100": 8, "100 to 120": 1, "120 to 140": 1, "over 140": 4}, "percent_of_heat_by_branch": {"1": 23, "2": 32, "3": 20, "4": 4, "5": 7, "6": 8, "7 to 24": 6}, "modes_that_carry_the_most_heat": [{"branch": 2, "at": "q = (1/11, 0, 0)", "equivalent_wavevectors": 4, "frequency_cm-1": 11, "speed_km_per_s": 1.8, "lifetime_ps": 73, "percent_of_heat": 5.2}, {"branch": 3, "at": "q = (1/11, 0, 0)", "equivalent_wavevectors": 4, "frequency_cm-1": 26, "speed_km_per_s": 4.3, "lifetime_ps": 13, "percent_of_heat": 5.2}, {"branch": 3, "at": "q = (1/11, 0, 1/11)", "equivalent_wavevectors": 8, "frequency_cm-1": 29, "speed_km_per_s": 3.6, "lifetime_ps": 9.2, "percent_of_heat": 4.2}, {"branch": 2, "at": "q = (1/11, 0, 1/11)", "equivalent_wavevectors": 8, "frequency_cm-1": 20, "speed_km_per_s": 2.8, "lifetime_ps": 15, "percent_of_heat": 4.0}, {"branch": 3, "at": "q = (0, 0, 1/11)", "equivalent_wavevectors": 2, "frequency_cm-1": 22, "speed_km_per_s": 4.1, "lifetime_ps": 19, "percent_of_heat": 2.9}, {"branch": 2, "at": "q = (1/11, 1/11, 1/11)", "equivalent_wavevectors": 8, "frequency_cm-1": 24, "speed_km_per_s": 2.5, "lifetime_ps": 14, "percent_of_heat": 2.8}, {"branch": 1, "at": "q = (1/11, 1/11, 1/11)", "equivalent_wavevectors": 8, "frequency_cm-1": 21, "speed_km_per_s": 2.7, "lifetime_ps": 12, "percent_of_heat": 2.7}, {"branch": 1, "at": "q = (1/11, 0, 1/11)", "equivalent_wavevectors": 8, "frequency_cm-1": 13, "speed_km_per_s": 1.7, "lifetime_ps": 27, "percent_of_heat": 2.7}], "heat_capacity_weighted_anharmonic_linewidth_percent_of_frequency": 7.3, "that_linewidth_without_four_phonon_scattering_percent": 4.1, "cubic_forces_at_classical_thermal_displacements_percent_of_harmonic": 29, "four_phonon_percent_of_heat_carrying_phonons_scattering": 36, "tunnelling_percent_of_conductivity": 18}, "structure": {"cell": {"a": 5.352, "c": 5.788}, "sites": [["Ag", "1a", 0, 0, 0], ["Ni", "2f", 0.5, 0, 0.5], ["V", "1c", 0, 0, 0.5], ["S", "4n", 0.2476, 0.2476, 0.2986]], "relaxed_in": "r²SCAN", "starting_structure": "a calculated one from the Open Quantum Materials Database"}, "ground_state": {"method": "r²SCAN", "program": "dft", "energy_above_hull_meV_per_atom": 27, "magnetic_order": "antiferromagnetic"}, "notes_on_the_results": {"notes": ["Its phonons live so long that scattering by electrons, which is left out, may well dominate. So the conductivity may be several times too high, and fall too fast with temperature.", "The conductivity would be 53% higher without four-phonon scattering, and 1% lower in the relaxation-time approximation.", "Our own correction for the longest sound waves, which phono3py's mesh samples poorly, gives 12% of the conductivity.", "The grains' walls are taken to scatter every phonon. The conductivity in grains includes 0.15 W/(m K) of tunnelling, which was calculated again with the walls' scattering added to the modes' widths. The values by axis within one grain include tunnelling.", "Tunnelling isn't calculated again for the mean values without four-phonon scattering and with one isotope of each element, but is held at 0.15 W/(m K).", "By the fitted force constants, the lowest optical mode at Γ is 59 cm⁻¹, moving the atoms mostly perpendicular to c, with 65% of its kinetic energy on Ag, 20% on Ni and 12% on S; and the lowest mode of the waves that double the cell, at R, is 25 cm⁻¹, moving the atoms mostly perpendicular to c, with 72% of its kinetic energy on Ag, 15% on S and 12% on Ni. Under 40 cm⁻¹ the fit can be off by tens of cm⁻¹, and can hide a weak instability. A mode can be low because its atoms are heavy, so these shares needn't show which atom is held most loosely.", "At 600 K its phonons are strongly damped. Heat then also shifts their frequencies, which is left out, and can change the value by a third or more.", "A separate calculation of its harmonic spectrum, by frozen waves, found no imaginary mode at its own wavevectors."]}, "run_times": {"this_property": ["Drawing of randomly displaced supercells: 1 s on 4 vCPUs (AMD EPYC).", "r²SCAN single point, 72 runs (spin-polarised): from 47 s (48 atoms, 16 k-points) to 4.5 min (80 atoms, 3×3×3 k-mesh) on 16 vCPUs, summing to 2.4 h.", "phono3py and FourPhonon, phonon Boltzmann transport with three-phonon scattering and randomly sampled four-phonon processes, after a fit of force constants to given forces (8 atoms, 1,331 three-phonon q-points): 2.3 min on 16 vCPUs (AMD EPYC).", "Together these used 39 vCPU-hours."]}}